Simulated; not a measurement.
{"formula": "BaPd4Ga6", "space_group": "P-6m2", "property": "plasma frequency and Fermi velocity", "method": {"name": "r²SCAN", "program": "The DFT code and BoltzTraP2 26.3.1", "known_error": "In our tests on 28 metals, its plasma frequencies missed the measured ones by 13% in the median and were mostly too high, most of all in the magnets Fe and FeSn, at 1.7 and 2.6 times the measured."}, "notes": ["BoltzTraP2 interpolated the bands from 252 irreducible k-points. The sums over the Fermi surface are at 300 K, without spin–orbit coupling. The plasma frequency is Drude's, unscreened. All electrons are taken to have one mean free path λ, which isn't calculated. Correlations that make electrons heavier are left out."], "structure": {"cell": {"a": 7.39, "c": 4.159}, "sites": [["Ba", "1a", 0, 0, 0], ["Pd", "1c", "1/3", "2/3", 0], ["Pd", "3k", 0.793, 0.207, 0.5], ["Ga", "3j", 0.5354, 0.4646, 0], ["Ga", "3k", 0.2037, 0.7963, 0.5]], "relaxed_in": "r²SCAN", "starting_structure": "a calculated one from the Alexandria database"}, "values": {"plasma_frequency_eV": 4.99, "rms_fermi_velocity_1e5_m_per_s": 7.53, "resistivity_times_mean_free_path_1e-16_ohm_m2": 15.5, "lowest_plasma_frequency_eV": 3.98, "highest_plasma_frequency_eV": 6.55, "resistivity_times_mean_free_path_along_best_axis_1e-16_ohm_m2": 9.69, "resistivity_times_mean_free_path_along_worst_axis_1e-16_ohm_m2": 22.0}, "ground_state": {"method": "r²SCAN", "program": "dft", "energy_above_hull_meV_per_atom": 56, "magnetic_order": "none"}, "notes_on_the_results": {"notes": ["The plasma frequency is 3.98 eV in the ab plane and 6.55 along c, with a root mean square of 4.99. On their own k-mesh, these sums have 0.30 states per eV and atom at the Fermi level.", "The resistivity times λ is 22.0 × 10⁻¹⁶ Ω m² in the ab plane and 9.69 along c, with a harmonic mean of 15.5."]}, "run_times": {"this_property": ["r²SCAN single point with band energies (11 atoms, 270 k-points, bands at 48 k-points): 31 s on 4 vCPUs (AMD EPYC).", "r²SCAN single point with band energies, 4 runs (11 atoms, 270 k-points): from 17 s (bands at 108 k-points) to 33 s (bands at 320 k-points) on 16 vCPUs (AMD EPYC), summing to 1.8 min.", "BoltzTraP2, band interpolation and Boltzmann transport, 3 runs (11 atoms): from 6 s (7 bands, 252 irreducible k-points) to 7 s (7 bands, 108 irreducible k-points) on 4 vCPUs (AMD EPYC), summing to 20 s.", "Together these used 32 vCPU-minutes."]}}